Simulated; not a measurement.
{"formula": "Zr", "space_group": "P6_3/mmc", "property": "the elastic constants, and the bulk, shear and Young's moduli", "method": {"name": "small strains, starting from the crystal as relaxed in PBE", "program": "our DFT code", "run_in": "PBE", "as_run": ["Our DFT code strained the relaxed crystal, in PBE."], "in_general": "The cell is strained slightly along each independent direction, its atoms are relaxed, and the elastic constants are read from the stresses, in the ground state's own method and magnetic order. The moduli are Hill's means for a dense polycrystal at 0 K. They say how a perfect crystal gives at first, and nothing of when it yields or breaks. Our DFT code, VASP or ABINIT gives the forces and stresses, and our own scripts fit the constants to them. Outside our DFT code they also relax the atoms, and they correct VASP's stress for its cutoff."}, "notes": ["Our DFT code strained the relaxed crystal, in PBE."], "structure": {"cell": {"a": 3.232, "c": 5.172}, "sites": [["Zr", "2c", "1/3", "2/3", 0.25]], "relaxed_in": "PBE", "starting_structure": "a measured one from the Crystallography Open Database"}, "values": {"bulk_modulus_in_GPa": 94, "shear_modulus_in_GPa": 35, "Young's_modulus_in_GPa": 93}, "notes_on_the_results": {"notes": ["Elastic constants in GPa (atoms relaxed under strains of about 2%, x along a and y in the plane of a and b): C₁₁ = 145, C₁₂ = 62.6, C₁₃ = 66.3, C₃₃ = 164, C₄₄ = 25.7.", "A polycrystal, by Hill's mean: bulk modulus 93.6 GPa, shear modulus 34.7 GPa, Young's modulus 92.7 GPa, Poisson's ratio 0.33."]}, "run_times": {"this_calculation": ["Our DFT code, PBE relaxation in a fixed cell for the elastic constants, 2 runs (2 atoms, 10,000 k-points, 1 step): 3 to 4 s each on 4 vCPUs (AMD EPYC).", "Our DFT code, PBE relaxation in a fixed cell for the elastic constants, 2 runs (2 atoms, 10,000 k-points): 23 s (3 steps) and 28 s (4 steps) on 16 vCPUs (Intel Xeon).", "Together these used 14 vCPU-minutes."]}}